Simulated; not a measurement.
{"formula": "SrCaSn2O6", "space_group": "Pmc2_1", "property": "spin–orbit splittings at the band edges", "method": {"name": "r²SCAN with spin–orbit coupling", "program": "dft", "known_error": "In our tests on 11 semiconductors with no atom heavier than tellurium, r²SCAN's split-off energies were typically 5% under the measured ones (in Carrier and Wei, arXiv:cond-mat/0403409), while its gaps are usually too narrow, and its spin splittings have had only one test against measurement (Sakano et al., arXiv:1205.3005)."}, "notes": ["The bands, and so the gap, were made self-consistent with spin–orbit coupling, with no atom moved.", "Coordinates of k are in the reciprocal axes of the conventional cell.", "The remaining notes are on the crystal's structure and ground state.", "The gap in r²SCAN is typically 20 to 30% too narrow, by our tests."], "values": {"r²SCAN_gap_without_the_coupling_eV": 2.9, "r²SCAN_gap_with_the_coupling_eV": 2.9, "valence_top_at": "zone-boundary point k = (0, 0.5, 0.5)", "conduction_bottom_at": "Γ", "valence_spin_splitting_meV": 0, "conduction_spin_splitting_meV": 0, "conduction_spin_splitting_coefficient_α_eV_Å": "under 0.05"}, "structure": {"cell": {"a": 8.005, "b": 5.616, "c": 5.712}, "sites": [["Sr", "2a", 0, 0.239, 0], ["Ca", "2b", 0.5, 0.2577, 0.0863], ["Sn", "4c", 0.2545, 0.2491, 0.5389], ["O", "2a", 0, 0.324, 0.5545], ["O", "2b", 0.5, 0.1536, 0.5022], ["O", "4c", 0.2125, 0.0443, 0.2457], ["O", "4c", 0.3022, 0.4547, 0.8321]], "relaxed_in": "r²SCAN", "starting_structure": "a calculated one from the Open Quantum Materials Database"}, "ground_state": {"method": "r²SCAN", "program": "dft", "energy_above_hull_meV_per_atom": 11, "magnetic_order": "none"}, "notes_on_the_results": {"notes": ["Without the coupling, neither edge is a threefold level that lies clear of the other bands, so no split-off energy is given.", "Spins at the valence edge: the band's two branches lie within 1 meV of each other. At the zone-boundary point k = (0, 0.5, 0.5) the level is fourfold, or nearly, so no one linear coefficient describes it.", "Spins at the conduction edge: the band's two branches lie within 1 meV of each other. Near Γ they have no splitting that is linear in k, or one with a coefficient under 0.05 eV Å."]}, "run_times": {"this_property": ["r²SCAN+SOC single point with band energies (20 atoms, 36 k-points, with a search for the band edges over many further k-points): 69 s on 16 vCPUs (AMD EPYC)."]}}